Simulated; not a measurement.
{"formula": "FeHf8Te6", "space_group": "Pmmn", "property": "magnetic ground state among collinear orders", "method": {"name": "r²SCAN", "program": "dft", "known_error": "On metals of V to Ni other than oxides and halides in our tests, it told rightly whether a magnet has a net moment or is an antiferromagnet in 82 of 96, made strong magnets' net moments 14% too large on average, and gave moments to 13 of 22 that have no magnetic order. Its competing phases and elements may have used any of our builds. Put on one zero, their energies agreed within 0.13 meV per atom in nine of ten, but about one magnetic run in fifty ended in another state."}, "notes": ["The moments are spins alone, and a site's is that within a sphere whose radius is about 0.4 of its atom's shortest bond.", "A label such as Hf1 counts that element's sites, in the structure's order.", "The values with spin–orbit coupling rest on a further run, with no atom moved and the spins started along c. All the others leave it out.", "Plain r²SCAN's moments in the antiferromagnetic metals that we tested were about right where the measured ones are large, but 1 to 2 μB too high where those are about 2 μB or less. Plain r²SCAN also gives moments, small or large, to many metals that have no magnetic order."], "caution": "Some of these results are doubtful; see the notes after them.", "structure": {"origin_choice": 2, "cell": {"a": 3.764, "b": 25.982, "c": 7.675}, "sites": [["Fe", "2a", 0.25, 0.25, 0.203], ["Hf", "2a", 0.25, 0.25, 0.5481], ["Hf", "2b", 0.25, 0.75, 0.0678], ["Hf", "4e", 0.25, 0.1516, 0.9455], ["Hf", "4e", 0.25, 0.5522, 0.9393], ["Hf", "4e", 0.25, 0.6838, 0.7363], ["Te", "4e", 0.25, 0.0478, 0.783], ["Te", "4e", 0.25, 0.0948, 0.2988], ["Te", "4e", 0.25, 0.669, 0.3476]], "relaxed_in": "r²SCAN", "starting_structure": "a calculated one from the Materials Project"}, "values": {"magnetic_order": "antiferromagnetic", "kind_of_order_is_decided_in_this_method": true, "net_moment_μB_per_formula_unit": 0.0, "site_moments_μB": {"Fe": [1.5, -1.5], "Hf1": [0.14, -0.14], "Hf3": [0.05, -0.05], "Hf4": [0.04, -0.04]}, "with_spin_orbit": {"sizes_of_spin_moments_μB": {"Fe": 1.53}}, "without_it_on_the_same_k_points": {"sizes_of_spin_moments_μB": {"Fe": 1.52}}, "list_of_orders": [{"order": "the ground state's order (spins opposed in all of the Fe–Fe pairs at 3.75 Å, none at 7.67 Å and half at 13.50 Å)", "energy_meV_per_magnetic_atom": -21}, {"order": "spins opposed in all of the Fe–Fe pairs at 3.75 Å, all at 7.67 Å and half at 13.50 Å", "energy_meV_per_magnetic_atom": -13.2}, {"order": "spins opposed in none of the Fe–Fe pairs at 3.75 Å, all at 7.67 Å and none at 13.50 Å", "energy_meV_per_magnetic_atom": -4.8}, {"order": "spins opposed in none of the Fe–Fe pairs at 3.75 Å, all at 7.67 Å and all at 13.50 Å", "energy_meV_per_magnetic_atom": -3.5}, {"order": "parallel spins", "energy_meV_per_magnetic_atom": 0}]}, "ground_state": {"method": "r²SCAN", "program": "dft", "energy_above_hull_meV_per_atom": 24}, "notes_on_the_results": {"notes": ["By their coarse meshes of k-points, the list's energies can be several meV off.", "Spins are opposed in all of the Fe–Fe pairs at 3.76 Å. The spins form (100) layers 1.9 Å apart, two up and two down.", "This is the lowest state found from 14 collinear starts. The list's distances and energies, per Fe, are from rougher runs with fewer k-points, on the structure relaxed from parallel spins. With the two compared states relaxed and with the full k-points, this state lies 23 meV per Fe below parallel spins. The list leaves out further states, from −2.8 up."]}}